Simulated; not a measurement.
{"formula": "Cs2Bi2MnS5", "space_group": "Pnma", "property": "surface energy and band edges", "of": {"face": "(1 0 1)", "termination": "S, with Mn at 0.37 Å beneath it as cut"}, "method": {"name": "r²SCAN+rVV10 on a slab, with HSE06 for the band edges that are marked so", "program": "dft", "known_error": "Magnets with a gap are untested, and on ten faces of other crystals ionisation energies were on average 0.8 eV too low in r²SCAN and 0.4 eV off in HSE06, and up to 1.7 and 1.1 too low."}, "notes": ["The slab was started in the crystal's magnetic order, and no other was tried at the face.", "The band edges are the crystal's own, and leave out the face's states in the gap.", "The moments are sizes, for each element's outermost atoms, however deep those lie. Each is within a sphere whose radius is about 0.4 of its atom's shortest bond, so a change in that bond at the face changes the value by that alone.", "The cut breaks 10.0 Cs–S (3.47 to 3.55 Å), 2.0 Bi–S (2.98 Å) and 2.0 Mn–S (2.42 Å) bonds per nm², for the two new faces together.", "The slab's atoms weren't shaken in DFT, so any distortion that orders the orbitals at the face may have been missed. In our tests with a U on six faces whose ions have a choice of orbitals, shaking lowered two surface energies, by 12 and 23%.", "The slab is bare and stoichiometric. A learned potential (PET-OMat) chose its cut and starting positions, from which r²SCAN+rVV10 relaxed it, with its middle held. A reconstruction may have been missed.", "The remaining notes are on the crystal's structure and ground state.", "Without spin–orbit coupling, the gap in r²SCAN+rVV10 of a compound of Pb, Bi or Po can be far wider than the real one, as it is in PbTe and Bi₂Te₃.", "With spin–orbit coupling a gap in r²SCAN+rVV10 is usually too narrow, so it needn't be nearer the real one than the gap without.", "r²SCAN+rVV10 can choose the wrong magnetic order, or give one to a crystal that really has none."], "caution": "The crystal's structure or ground state is in some doubt; see the notes after the results.", "values": {"surface_energy_J_per_m2": 0.48, "ionisation_energy_eV": 4.71, "electron_affinity_eV": 2.89, "ionisation_energy_hse06_eV": 5.08, "electron_affinity_hse06_eV": 2.71, "gap_at_face_eV": 1.55, "filled_surface_states_above_valence_top_eV": 0.26, "tensile_surface_stress_averaged_over_directions_N_per_m": 0.3, "outer_atoms_move_out_from_slab_middle_A": {"S": 0.02}, "moment_within_spheres_of_topmost_atoms_μB": {"Mn": 4.1}, "their_moment_within_spheres_in_the_crystal_μB": {"Mn": 4.12}}, "structure": {"cell": {"a": 15.835, "b": 4.121, "c": 18.28}, "sites": [["Cs", "4c", 0.0069, 0.25, 0.1233], ["Cs", "4c", 0.4626, 0.25, 0.8831], ["Bi", "4c", 0.2529, 0.25, 0.5169], ["Bi", "4c", 0.2923, 0.25, 0.1973], ["Mn", "4c", 0.2083, 0.25, 0.8549], ["S", "4c", 0.1067, 0.25, 0.7557], ["S", "4c", 0.139, 0.25, 0.9722], ["S", "4c", 0.2123, 0.25, 0.3446], ["S", "4c", 0.3186, 0.25, 0.6491], ["S", "4c", 0.3652, 0.25, 0.0616]], "relaxed_in": "r²SCAN+rVV10", "starting_structure": "a calculated one from the Materials Project", "slab": {"atoms": 160, "thickness_A": 23.9, "surface_cell": {"a": 8.24, "b": 24.53, "gamma": 80.3}}}, "ground_state": {"method": "r²SCAN+rVV10", "program": "dft", "energy_above_hull_meV_per_atom": 1, "magnetic_order": "antiferromagnetic"}, "notes_on_the_results": {"notes": ["The values leave out spin–orbit coupling, which takes the crystal's gap from 1.81 to 1.25 eV, and can move both band edges.", "The remaining notes are on the crystal's structure and ground state.", "The ground state's band edges weren't searched for again with spin–orbit coupling, so its gap with that may be too wide."]}, "run_times": {"this_property": ["The learned potential PET-OMat, first guess at the structure, which DFT may not use (80 atoms): 10 s on 4 vCPUs (Intel Xeon).", "The learned potential PET-OMat, screening and relaxations of candidate slabs, 4 runs: from 2.0 min (at most 96 atoms, 1 face) to 8.8 min (at most 200 atoms, 3 faces) on 16 vCPUs, summing to 17 min.", "r²SCAN+rVV10 relaxation in a fixed cell, 6 runs (spin-polarised, cell with vacuum): from 1.8 min (80 atoms, 2 k-points, 7 steps) to 11 min (80 atoms, 15 k-points, 7 steps) on 16 vCPUs (Intel Xeon), summing to 28 min.", "r²SCAN+rVV10 relaxation in a fixed cell (160 atoms, 15 k-points, spin-polarised, cell with vacuum, 9 steps): 17 min on 32 vCPUs (Intel Xeon).", "r²SCAN+rVV10 single point, 11 runs (spin-polarised): from 49 s (80 atoms, 9 k-points) to 7.9 min (80 atoms, 112 k-points) on 16 vCPUs (Intel Xeon), summing to 37 min.", "r²SCAN+rVV10 single point, 5 runs (160 atoms, spin-polarised, cell with vacuum): from 13 min to 64 min (both of those: 28 k-points) on 32 vCPUs (Intel Xeon), summing to 3.0 h.", "r²SCAN+rVV10 single point with band energies, 4 runs (spin-polarised): from 46 s (80 atoms, 3 k-points, bands at 1 k-point) to 13 min (160 atoms, 3 k-points, bands at 11 k-points, cell with vacuum) on 16 vCPUs (Intel Xeon), summing to 26 min.", "HSE06 single point with band energies (80 atoms, 3 k-points, bands at 2 k-points, spin-polarised): 4.0 min on 32 vCPUs (AMD EPYC).", "HSE06 single point, 2 runs (80 atoms, 2 k-points, spin-polarised, cell with vacuum): 5.4 to 9.6 min each on 16 vCPUs (Intel Xeon).", "Together these used 141 vCPU-hours.", "These runs were for 5 cuts of its faces together."]}}